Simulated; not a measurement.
{"defect": "a dangling bond on Si, backed by two Si and one O", "passivant": "H", "place": "0.6 Å into the Si from interface 1, the upper (001) face of Si under SiO₂", "stack": "HfO₂/SiO₂ on Si(001)", "series": ["one dangling bond's passivants (at H102, a dangling bond on Si, backed by two Si and one O) in a stack of HfO₂/SiO₂ on Si(001), by the passivant", "H on the dangling bonds in a stack of HfO₂/SiO₂ on Si(001)", "H, at the dangling bond that H102 leaves in a stack of HfO₂/SiO₂ on Si(001), and in stacks of the same bonding, by the high-κ layer's share of Zr", "H, at the dangling bond that H102 leaves in a stack of HfO₂/SiO₂ on Si(001), and in stacks of the same bonding, by the channel's share of Ge"], "model": "The clean cell has 289 atoms and is 10.9 × 10.9 Å in the plane. It repeats 16 Å of Si, 6 Å of amorphous SiO₂, 10 Å of amorphous HfO₂ and 6 Å of amorphous SiO₂, with no vacuum. The cell is a periodic stack of 16 Å of Si(001), at its own r²SCAN lattice in the plane, and 10 Å of amorphous HfO₂, of about 9.5 g/cm³, with 6 Å of amorphous SiO₂ between them on each side. The channel's two faces have 24 Si–O and 4 Si–H bonds, and 2 Si–Si between their own atoms. The film has just enough oxygen to close every shell. The learned potentials NEP89 and PET-MAD melted the film and cooled it over about 160 ps, with restraints that kept the faces' chosen bonds, the layers and a small dipole, and kept it from crystallising. It was chosen from several such quenches for a clean gap and a weak field in the channel, in r²SCAN. r²SCAN made and undid 24 defects in it, to let it settle, and relaxed its atoms and its period. A real interface has many local structures, and this is only one model.", "method": "Plane-wave PAW DFT in our DFT code, with waves that fade out about a cutoff of 510 eV and end at 561, the one k-point (¼, ¼, ¼) and 0.01 eV of Gaussian smearing. The meta-GGA r²SCAN and the screened hybrid HSE06 each relaxed all the atoms, at a fixed lattice. The learned potential PET-MAD, which knows no charge, relaxed 12 starts of the bare defect and 13 with the passivant, and proposed their forms. Rough neutral single points, and then the relaxed states' orbitals, suggested which charges could be stable with the Fermi level between about -1.6 and 2.7 eV on HSE06's scale below. No charge past ±4 was tried, nor past ±2 in a cell that differs from the clean one only by an O atom or an added H. r²SCAN relaxed the likeliest forms, and any that were built by rule, with the charge +1, 0 or −1 when bare and 0 with the passivant. In each charge that the passivated one held, it also relaxed any new form among the lowest two that another learned potential found from those forms and 32 or more distortions. HSE06 relaxed the lowest of them, and further starts. Each charge's lowest state was then solved again with a free spin and a search for lower electronic states. A charge counts only if it stays at the defect, and its periodic images are removed by this study's own solution of Komsa and Pasquarello's model for layered dielectrics. The single points are only of the charges that HSE06 holds. So small a cell can't show a shallow level. A layer's band edges are calculated apart, in the same functional on a k-mesh, and lined up by the potential at its inner atoms. They are the bulk material's, and lack a thin layer's confinement, though a monolayer's are those of the lone sheet. A crystal's have r²SCAN's shift from spin–orbit coupling, which nothing else has, and a glass's lie in the tails of its bands. No energy has vibrations or temperature.", "known_errors": "Against 10 measured activation energies of H₂'s reaction with dangling bonds and of the H's loss, with zero-point terms, HSE06 was 0.35 eV off on average (16% of their size). That missed our marks, but beat predicting no change between like cases. The others' mean misses were: HISS 0.36 eV (17%), r²SCAN 0.39 eV (18%). At the Si and Ge of a channel, its barriers counted from H₂ in the gas were on average 0.33 eV too low (21%), and its energies to free an H atom 0.48 eV too high (18%). Some of the measured barriers count from H₂ dissolved in the oxide, which could move that first error by 0.1 eV (6%) either way. Those are all in Si, SiGe, SiC or SiO₂, and no other material's, passivant's or step's energy was checked. r²SCAN's anharmonic X–H stretches were on average 2.6% from 12 measured ones, some of them on free surfaces. That failed our check, as it did no better between like cases than predicting no change. Against 10 measured levels of dangling bonds at Si and SiC under SiO₂, HSE06 was 0.58 eV off on average (28% of the gap). That failed our check, as it did no better between like cases than predicting no change. On Si its +1/0 levels were on average 0.31 eV too low (28%), and its 0/−1 levels 0.13 eV too high (12%). On SiC those of a C adatom over a second-layer C, which may not be the measured centre, were 2.01 eV too high (62%). Against 46 measured levels of main-group defects in bulk crystals, placed in the middle of such stacks' channels, HSE06 gave a value for 43, and was 0.13 eV off on average (7% of the gap). That missed our marks, but beat predicting no change between like cases. Against 24 measured levels of transition metals placed likewise, HSE06 was 0.18 eV off on average (13% of the gap). That passed our check. Against 9 measured levels in insulators, which are less surely assigned, HSE06 gave a value for 7, and was 0.54 eV off on average (8% of the insulator's calculated gap), mostly too low. That missed our marks, but beat predicting no change between like cases. Against 36 measured valence offsets at insulators, HSE06 was 0.73 eV off on average (36% of their size), mostly too low. That missed our marks, but beat predicting no change between like cases. HSE06's isotropic hyperfine couplings were a median of 22% from 9 measured ones. That missed our marks, but beat predicting no change between like cases. This stack's HSE06 barrier for holes from Si into amorphous SiO₂, as a mean over its interfaces, is 0.61 eV (14%) under the median of 4 laboratories' measurements. This stack's HSE06 barrier for holes from amorphous HfO₂ into amorphous SiO₂, as a mean over its interfaces, is 0.54 eV (53%) under the median of 2 laboratories' measurements. This stack's HSE06 barrier for electrons from the valence edge of Si into amorphous SiO₂, as a mean over its interfaces, is 0.63 eV (15%) under the median of 2 laboratories' measurements. A 4×4 k-mesh moved r²SCAN's formation energies of seven defects by up to 0.03 eV (about 1%) in a stack on Si that is 12 Å wide, and a Si vacancy's by 0.18 eV (about 5%) in one of 11 Å. The search for forms had one round unless the method says two, and it can miss a lower one, above all in a glass. After one round, a harder search put some charge over 0.1 eV lower in r²SCAN in 18 of 70 random defects, by 0.55 eV on average (19% of those formation energies) and up to 1.3. After two, a third round did so in 8 of 50 others, by 0.47 eV on average (23% of those formation energies) and up to 1.0. A state with fewer than two unpaired electrons had our DFT code's light search for lower electronic states, and its standard one lowered none of 180 such states. In 139 defects, VASP's r²SCAN levels on the same structures differed by 0.02 eV on average (0.8% of the first layer's HSE06 gap). In 73 cases drawn at random, a wider search from another seed found a passivated form over 0.1 eV lower in r²SCAN for 21, by up to 3.44 eV (74% of its binding energy). In 69 cases, VASP's r²SCAN binding energy on the same structures differed by 0.03 eV on average (0.5%).", "notes": ["The passivated site is the clean stack's own, which was built round this H.", "In each charge the search preferred forms in which the passivant stays as a cap on that atom. One with other bonds can be lower.", "The lone interstitial: In HSE06's charge +1 it brings the new bonds Si47–H290 and Si52–H290. In HSE06's charge −1 it brings the new bond Si52–H290.", "Bare: At a level outside the gap of Si, one of the two charges would in time give its carrier to those bands. It stays at the defect here, since this thin cell's gap is wider or its own atoms hold it.", "With the passivant: No other charge was run, as no form had an orbital at the defect that could take one in that range. This cell can't show a shallow level."], "conventions": "Edges, levels and orbitals count from each functional's own valence edge of Si, where that layer comes nearest to the bare defect, though a lone interstitial inside that layer counts from the edge at its own place. A built-in field makes that edge vary with depth, which moves any energy that changes the charge. A binding energy is what it takes to remove the passivant, and a reaction energy is negative where passivation gives energy off. An energy at an edge or at mid-gap has the Fermi level there in Si, and each defect in its lowest held charge. Atoms keep their numbers in the clean stack, added ones follow those, and z runs across the layers. Each near atom is at its periodic image nearest the defect, so a bond may cross the cell's edge. An IAO charge is an atom's charge in our DFT code's intrinsic atomic orbitals.", "band_edges_eV": {"HSE06": {"Si": {"valence": 0.0, "conduction": 1.13}, "amorphous SiO₂": {"valence": -3.96, "conduction": 3.52}, "amorphous HfO₂": {"valence": -3.2, "conduction": 2.36}}, "HISS": {"Si": {"valence": 0.0, "conduction": 1.41}, "amorphous SiO₂": {"valence": -4.45, "conduction": 4.1}, "amorphous HfO₂": {"valence": -3.63, "conduction": 2.73}}, "TASK": {"Si": {"valence": 0.0, "conduction": 1.0}, "amorphous SiO₂": {"valence": -3.73, "conduction": 4.77}, "amorphous HfO₂": {"valence": -2.93, "conduction": 2.39}}, "r²SCAN": {"Si": {"valence": 0.0, "conduction": 0.76}, "amorphous SiO₂": {"valence": -3.36, "conduction": 3.0}, "amorphous HfO₂": {"valence": -2.68, "conduction": 1.77}}, "G₀W₀ from HSE06, in the bulk crystal, on HSE06's scale, with no like correction to the defect's levels": {"known_error": "G₀W₀'s edges aren't shown to be better than the hybrids'. It has no vertex terms or vibrations, its gap of Si is 1.41 eV, or 26% over the 1.12 measured at room temperature, and a start from r²SCAN made seven crystals' gaps 6 to 15% narrower.", "Si": {"valence": -0.55, "conduction": 0.86}}}, "binding_energy_eV": {"against a free H atom": {"with both in charge 0": {"HSE06": 3.52, "HISS": 3.6, "r²SCAN": 3.55}, "at the valence edge": {"HSE06": 3.12, "HISS": 3.1, "r²SCAN": 3.44}, "at mid-gap": {"HSE06": 3.52, "HISS": 3.6, "r²SCAN": 3.55}, "at the conduction edge": {"HSE06": 3.52, "HISS": 3.6, "r²SCAN": 3.55}}, "against interstitial H, as found at one place 6.5 Å into the Si": {"at the valence edge, where HSE06 gives that the charge +1": {"HSE06": 1.68, "r²SCAN": 2.12}, "at mid-gap, where HSE06 gives that the charge +1": {"HSE06": 2.65, "r²SCAN": 2.62}, "at the conduction edge, where HSE06 gives that the charge −1": {"HSE06": 2.54, "r²SCAN": 2.61}}}, "reaction_energy_at_mid-gap_eV": {"exchanging atoms with H₂ molecules": {"HSE06": -1.26, "HISS": -1.34, "r²SCAN": -1.22}}, "effect on the gap of Si": {"bare, it has a deep level in the gap; with the passivant, it is neutral across the gap": ["HSE06", "HISS", "r²SCAN"]}, "lowest_held_charges_as_the_Fermi_level_rises_through_that_gap": {"bare": {"HSE06": ["+1", "0"], "HISS": ["+1", "0"], "TASK": ["+1", "0"], "r²SCAN": ["+1", "0"]}, "passivated": {"HSE06": ["0"], "HISS": ["0"], "r²SCAN": ["0"]}}, "charge_transition_levels_eV": {"bare": {"+1/0": {"HSE06": 0.4, "HISS": 0.5, "TASK": 0.17, "r²SCAN": 0.11}, "0/−1": {"HSE06": 1.35, "HISS": 1.69, "TASK": 1.27, "r²SCAN": 1.07}}, "passivated": "No deep level was found."}, "agreement_of_the_functionals": {"spread_of_the_binding_energy_at_mid-gap": "0.08 eV, or 2% of HSE06's binding energy", "all_give_the_reaction_with_the_elements_one_sign": true, "all_give_one_effect_on_the_gap": true}, "bare_at_mid-gap_in_HSE06": [{"charge": "0", "net_spin_moment_mu_B": 1, "atoms": [{"atom": "Si91", "bonds_angstrom": {"O97": 1.659, "Si81": 2.315, "Si88": 2.324}, "bond_angles_degrees": [107.5, 107.9, 112.8], "iao_charge": 0.52, "iao_charge_in_the_clean_stack": 0.67}], "largest_move_of_a_host_atom_angstrom": {"within 5 Å": 0.06, "beyond": 0.03}, "hirshfeld_spins": {"Si91": 0.55}, "hyperfine_couplings_MHz": [{"atom": "Si91", "isotope": "Si-29", "isotropic": -464.3, "principal_values": [-597.8, -399.1, -396.1]}, {"atom": "Si81", "isotope": "Si-29", "isotropic": -28.8, "principal_values": [-41.5, -23.4, -21.6]}, {"atom": "Si88", "isotope": "Si-29", "isotropic": -28.7, "principal_values": [-41.3, -23.4, -21.5]}, {"atom": "O97", "isotope": "O-17", "isotropic": -25.5, "principal_values": [-38.6, -19.2, -18.5]}], "localised_orbitals": [{"eV": 0.03, "spin": "up", "filling": 1.0, "share_on_the_near_atoms": 0.78, "largest_shares": {"Si91": 0.4, "Si81": 0.08, "Si88": 0.08}}], "included_correction_for_periodic_images_eV": 0.0}], "passivated_in_HSE06": [{"charge": "0", "net_spin_moment_mu_B": 0, "atoms": [{"atom": "Si91", "bonds_angstrom": {"H102": 1.479, "O97": 1.66, "Si81": 2.312, "Si88": 2.326}, "bond_angles_degrees": [107.3, 107.4, 108.1, 109.7, 111.2, 113.1], "iao_charge": 0.67, "iao_charge_in_the_clean_stack": 0.67}, {"atom": "H102", "bonds_angstrom": {"Si91": 1.479}, "iao_charge": -0.1, "iao_charge_in_the_clean_stack": -0.1}], "distances_across_the_defect_angstrom": {"Si91–H102": 1.48}, "largest_move_of_a_host_atom_angstrom": {"within 5 Å": 0.0, "beyond": 0.0}, "included_correction_for_periodic_images_eV": 0.0, "near_atoms_angstrom": {"H102": [0.39, 0.31, 0.54], "Si91": [-0.39, -0.31, -0.54], "O97": [-1.49, -1.41, 0.05], "Si81": [1.09, -1.45, -1.9], "Si88": [-1.59, 1.33, -1.68], "O129": [-1.29, 0.44, 2.39], "O272": [0.63, -1.49, 2.48], "Si217": [-0.83, -0.98, 3.04], "O101": [2.6, -2.15, 0.8], "Si175": [-1.53, 2.03, 2.59], "Si94": [-2.6, -2.52, -0.42], "Si90": [2.18, -2.97, -0.54], "O107": [-2.41, 2.61, 1.34], "Si119": [2.14, -2.09, 2.35], "O205": [-0.09, 2.77, 2.61], "Si96": [-3.08, 2.36, -0.14], "O103": [2.06, 3.18, 1.08], "Si80": [-2.99, -0.03, -3.03], "Si73": [-0.26, -2.84, -3.18]}}], "hydrogen's_vibrations_in_r²SCAN": {"charge": "0", "stretches_with_only_that_bond's_atoms_moving_per_cm": [{"bond": "Si91–H102", "length_angstrom": 1.48, "with_H": {"harmonic": 2223, "anharmonic_fundamental": 2153}, "with_D": {"harmonic": 1599, "anharmonic_fundamental": 1563}}], "harmonic_modes_of_its_H_with_all_other_atoms_held_per_cm": [682, 793, 2188], "their_zero_point_energy_eV": {"H": 0.227, "D": 0.161}}, "run_times": ["r²SCAN relaxation in our DFT code, 40 runs (288 to 290 atoms): 104 to 645 s each on 16 vCPUs (AMD EPYC, Intel Xeon).", "search of the defect's forms with the learned potential PET-MAD, 4 runs (288 to 290 atoms): 339 to 848 s each on 16 vCPUs (AMD EPYC).", "r²SCAN single point with a search for lower states in our DFT code, 4 runs (289 to 290 atoms): 184 to 279 s each on 32 vCPUs (AMD EPYC).", "r²SCAN rough single points on the proposed forms in our DFT code, 8 runs (288 to 290 atoms): 38 to 252 s each on 16 vCPUs (AMD EPYC).", "r²SCAN single point with a search for lower states in our DFT code, 4 runs (288 to 289 atoms): 22 to 35 s each on one H200.", "HSE06 relaxation in our DFT code, 4 runs (289 to 290 atoms): 290 to 1,132 s each on 32 vCPUs (AMD EPYC).", "HSE06 single point with a search for lower states in our DFT code (289 atoms): 74 s on one H100.", "HSE06 relaxation in our DFT code, 6 runs (288 to 290 atoms): 25 to 62 s each on one H200.", "HSE06 relaxation in our DFT code (288 atoms): 44 s on one H100.", "HSE06 single point with a search for lower states in our DFT code, 7 runs (288 to 290 atoms): 68 to 81 s each on one H200.", "HISS single point with a search for lower states in our DFT code, 5 runs (288 to 289 atoms): 100 to 114 s each on one H200.", "TASK single point with a search for lower states in our DFT code, 2 runs (288 atoms): 18 to 39 s each on one H200.", "TASK single point with a search for lower states in our DFT code (289 atoms): 215 s on 32 vCPUs (AMD EPYC).", "TASK single point with a search for lower states in our DFT code (288 atoms): 37 s on one H100.", "relaxations with a learned potential, and not DFT, 7 runs (289 to 290 atoms): 6 to 14 s each on one shared H100.", "r²SCAN displacements of hydrogen in our DFT code (289 atoms): 664 s on 16 vCPUs (AMD EPYC)."]}